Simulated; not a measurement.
{"formula": "Ba2HfOS3", "space_group": "Immm", "property": "infrared spectrum", "method": {"name": "r²SCAN, from the harmonic vibrations at Γ and the Born charges", "program": "dft", "known_error": "In our tests of r²SCAN on 200 measured infrared and Raman lines of 41 crystals, half of the frequencies were within 1.6% and nine in ten within 7%, soft ones worst, but no intensity was compared with a measurement."}, "notes": ["By symmetry, the optical modes are 2Ag + 2B2g + 2B3g, seen in Raman spectra alone; and 4B1u + 4B2u + 4B3u, seen in infrared spectra alone.", "Only a few kinds of bond are examined in naming a mode's motion, so it may also stretch others.", "The lines are at their harmonic, transverse frequencies. Stability away from Γ wasn't calculated. Intensities are areas, averaged over directions and for a mole of the formula as it's written. A relative one has the largest as 100, and is null where symmetry forbids the line. Brackets give the direction of the field that is absorbed. Only the main shares of the kinetic energy are given.", "The values leave out spin–orbit coupling.", "The remaining notes are on the crystal's structure and ground state.", "The gap in r²SCAN is typically 20 to 30% too narrow, by our tests."], "caution": "Some of these results are doubtful; see the notes after them.", "values": {"infrared_active_lines": 12, "strongest_line_cm-1": 356, "its_intensity_km_per_mol": 1702, "total_intensity_km_per_mol": 5868, "highest_polar_longitudinal_frequency_cm-1": 524, "lines": [{"frequency_cm-1": 16, "symmetry": "B2u (∥ b)", "relative_intensity": 7, "raman_active": false, "kinetic_energy": "Ba 36%, Hf 29%, O 26%"}, {"frequency_cm-1": 59, "symmetry": "B3u (∥ a)", "relative_intensity": 14, "raman_active": false, "kinetic_energy": "Hf 68%, Ba 24%"}, {"frequency_cm-1": 64, "symmetry": "B3g", "relative_intensity": null, "raman_active": true, "kinetic_energy": "Ba 96%"}, {"frequency_cm-1": 79, "symmetry": "B2g", "relative_intensity": null, "raman_active": true, "kinetic_energy": "Ba 94%"}, {"frequency_cm-1": 87, "symmetry": "B1u (∥ c)", "relative_intensity": 5, "raman_active": false, "kinetic_energy": "Ba 42%, Hf 38%"}, {"frequency_cm-1": 115, "symmetry": "Ag", "relative_intensity": null, "raman_active": true, "kinetic_energy": "Ba 100%"}, {"frequency_cm-1": 140, "symmetry": "B3u (∥ a)", "relative_intensity": 51, "raman_active": false, "kinetic_energy": "S 74%, Ba 21%"}, {"frequency_cm-1": 155, "symmetry": "B2u (∥ b)", "relative_intensity": 41, "raman_active": false, "kinetic_energy": "S 86%"}, {"frequency_cm-1": 162, "symmetry": "B2g", "relative_intensity": null, "raman_active": true, "kinetic_energy": "S 94%"}, {"frequency_cm-1": 165, "symmetry": "B2u (∥ b)", "relative_intensity": 31, "raman_active": false, "kinetic_energy": "O 56%, Hf 34%"}, {"frequency_cm-1": 177, "symmetry": "B3u (∥ a)", "relative_intensity": 15, "raman_active": false, "kinetic_energy": "S 89%"}, {"frequency_cm-1": 180, "symmetry": "B3g", "relative_intensity": null, "raman_active": true, "kinetic_energy": "S 96%"}, {"frequency_cm-1": 193, "symmetry": "B1u (∥ c)", "relative_intensity": 65, "raman_active": false, "kinetic_energy": "S 55%, Hf 29%, O 16%"}, {"frequency_cm-1": 216, "symmetry": "B1u (∥ c)", "relative_intensity": 2, "raman_active": false, "kinetic_energy": "S 72%, O 19%"}, {"frequency_cm-1": 294, "symmetry": "B1u (∥ c)", "relative_intensity": 0, "raman_active": false, "kinetic_energy": "S 51%, O 48%"}, {"frequency_cm-1": 297, "symmetry": "Ag", "relative_intensity": null, "raman_active": true, "kinetic_energy": "S 100%"}, {"frequency_cm-1": 356, "symmetry": "B3u (∥ a)", "relative_intensity": 100, "raman_active": false, "kinetic_energy": "O 88%", "motion": "stretches Hf–O"}, {"frequency_cm-1": 358, "symmetry": "B2u (∥ b)", "relative_intensity": 14, "raman_active": false, "kinetic_energy": "S 83%"}]}, "structure": {"cell": {"a": 4.142, "b": 5.037, "c": 16.272}, "sites": [["Ba", "4i", 0, 0, 0.3543], ["Hf", "2a", 0, 0, 0], ["O", "2b", 0, 0.5, 0.5], ["S", "2d", 0.5, 0, 0.5], ["S", "4i", 0, 0, 0.16]], "relaxed_in": "r²SCAN", "starting_structure": "a calculated one from the Alexandria database"}, "ground_state": {"method": "r²SCAN", "program": "dft", "energy_above_hull_meV_per_atom": 53, "magnetic_order": "none"}, "notes_on_the_results": {"notes": ["The Born charges, as means over directions and each element's atoms, are 2.67 for Ba, 5.92 for Hf, −3.31 for O and −2.65 for S. A line's dipole needn't follow from the mean Born charges, since their principal values run from −6.32 to −1.63 for O and from −4.47 to −1.61 for S.", "The polar mode at 16 cm⁻¹ is so soft that a small error in the forces would move it far.", "The lowest vibration at Γ, at 16 cm⁻¹, is too near zero to tell whether the crystal would distort."]}, "run_times": {"this_property": ["r²SCAN DFPT Γ-point phonons, permittivity and Born charges with their ground state (7 atoms, 100 k-points, further k-points of its own for the field's response): 32 s on 16 vCPUs (Intel Xeon).", "r²SCAN DFPT Γ-point phonons with their ground state (7 atoms, 392 k-points): 41 s on 16 vCPUs (Intel Xeon).", "Together these used 19 vCPU-minutes."]}}